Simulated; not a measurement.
{"formula": "KNaWO2F4", "space_group": "P4/nmm", "property": "phonon spectrum", "method": {"name": "harmonic phonons by finite displacements in r²SCAN", "program": "Our DFT code for the forces and phonopy 4.13 for the interpolation, with our own scripts for the force constants and sums", "known_error": "In our tests of r²SCAN, 11 of 136 crystals with a measured structure had an imaginary mode, and in 7 crystals whose lowest mode was at 20i to 73i cm⁻¹, VASP's lay within 9 cm⁻¹ of it."}, "notes": ["The force constants are from frozen waves at 6 distinct wavevectors, on a superlattice that is at least 11 Å across.", "The LO–TO splitting is from Born charges and ε∞ found by perturbation theory in our DFT code with r²SCAN.", "The optical frequencies at Γ are without the shift of the longitudinal modes.", "The zone's boundary is listed only where a wave doubles the cell.", "The dispersion's lines are in the reciprocal axes of the conventional cell, and run from Γ up to the wave that doubles the primitive cell. A point with * is interpolated, which is least sure for the lowest branches, and can make a real mode imaginary. At ζ = 0 the longitudinal modes have their shift for that direction.", "A negative frequency is an imaginary one.", "The values leave out spin–orbit coupling.", "The remaining notes are on the crystal's structure and ground state.", "The gap in r²SCAN is typically 20 to 30% too narrow, by our tests."], "caution": "Some of these results are doubtful; see the notes after them.", "values": {"has_imaginary_modes": true, "most_imaginary_frequency_cm-1": -41, "most_imaginary_at": "Γ", "highest_frequency_cm-1": 965, "optical_frequencies_at_gamma_cm-1": [-41, -41, -12, -12, 37, 37, 39, 42, 75, 98, 98, 105, 105, 112, 112, 118, 120, 120, 143, 175, 175, 189, 189, 214, 218, 218, 218, 238, 241, 253, 253, 265, 272, 310, 322, 346, 346, 364, 364, 542, 542, 550, 550, 551, 551, 599, 629, 755, 778, 942, 943], "highest_longitudinal_frequency_at_gamma_cm-1": 965, "frequencies_at_zone_boundary_cm-1": {"M": [-34, -34, 36, 36, 47, 47, 51, 51, 56, 56, 77, 77, 95, 95, 99, 99, 103, 103, 123, 123, 139, 139, 171, 171, 181, 181, 217, 217, 238, 238, 241, 241, 253, 253, 286, 286, 313, 313, 346, 346, 373, 373, 554, 554, 563, 563, 565, 565, 612, 612, 760, 760, 940, 940], "Z": [-30, -30, -16, -16, 40, 42, 52, 52, 60, 62, 62, 77, 79, 79, 98, 98, 111, 111, 118, 120, 120, 154, 179, 179, 186, 186, 221, 232, 232, 232, 236, 236, 238, 241, 266, 271, 316, 321, 349, 349, 362, 362, 542, 542, 549, 549, 551, 551, 603, 619, 794, 821, 944, 965], "X": [6, 6, 47, 47, 60, 60, 61, 61, 64, 64, 73, 73, 85, 85, 89, 89, 115, 115, 118, 118, 128, 128, 185, 185, 198, 198, 217, 217, 226, 226, 241, 241, 252, 252, 280, 280, 313, 313, 355, 355, 363, 363, 537, 537, 551, 551, 581, 581, 623, 623, 764, 764, 941, 941], "R": [11, 11, 38, 38, 58, 58, 61, 61, 65, 65, 75, 75, 85, 85, 99, 99, 115, 115, 116, 116, 129, 129, 189, 189, 199, 199, 219, 219, 225, 225, 245, 245, 247, 247, 265, 265, 313, 313, 355, 355, 367, 367, 537, 537, 551, 551, 569, 569, 610, 610, 785, 785, 944, 944], "A": [29, 29, 45, 45, 53, 53, 65, 65, 65, 65, 77, 77, 82, 82, 95, 95, 103, 103, 122, 122, 139, 139, 174, 174, 179, 179, 221, 221, 245, 245, 253, 253, 258, 258, 259, 259, 309, 309, 350, 350, 372, 372, 557, 557, 559, 559, 560, 560, 606, 606, 775, 775, 941, 941]}, "dispersion_cm-1": {"(ζ, 0, 0)": {"ζ = 0": [-41, -12, -12, 0, 0, 0, 37, 37, 39, 42, 42, 75, 98, 98, 105, 106, 112, 118, 120, 120, 125, 143, 175, 175, 189, 209, 214, 218, 218, 237, 241, 253, 253, 265, 272, 281, 310, 322, 346, 352, 364, 364, 542, 542, 550, 551, 551, 599, 616, 629, 755, 778, 942, 943], "ζ = 1/4*": [-32, 6, 21, 36, 41, 43, 50, 51, 53, 54, 54, 71, 93, 95, 99, 101, 113, 115, 117, 121, 126, 136, 177, 187, 191, 205, 215, 217, 218, 237, 242, 246, 249, 261, 276, 281, 311, 318, 349, 357, 361, 364, 539, 539, 550, 551, 561, 595, 618, 627, 757, 773, 941, 942], "ζ = 1/2": [6, 6, 47, 47, 60, 60, 61, 61, 64, 64, 73, 73, 85, 85, 89, 89, 115, 115, 118, 118, 128, 128, 185, 185, 198, 198, 217, 217, 226, 226, 241, 241, 252, 252, 280, 280, 313, 313, 355, 355, 363, 363, 537, 537, 551, 551, 581, 581, 623, 623, 764, 764, 941, 941]}, "(ζ, ζ, 0)": {"ζ = 0": [-41, -12, -12, 0, 0, 0, 37, 37, 39, 42, 42, 75, 98, 98, 105, 106, 112, 118, 120, 120, 125, 143, 175, 175, 189, 209, 214, 218, 218, 237, 241, 253, 253, 265, 272, 281, 310, 322, 346, 352, 364, 364, 542, 542, 550, 551, 551, 599, 616, 629, 755, 778, 942, 943], "ζ = 1/4*": [-35, 17, 33, 34, 42, 47, 49, 60, 61, 61, 66, 74, 85, 89, 99, 103, 104, 113, 122, 124, 131, 133, 174, 184, 188, 198, 216, 218, 227, 232, 240, 241, 251, 261, 280, 283, 311, 316, 346, 355, 365, 368, 543, 544, 552, 557, 560, 591, 614, 623, 758, 769, 941, 941], "ζ = 1/2": [-34, -34, 36, 36, 47, 47, 51, 51, 56, 56, 77, 77, 95, 95, 99, 99, 103, 103, 123, 123, 139, 139, 171, 171, 181, 181, 217, 217, 238, 238, 241, 241, 253, 253, 286, 286, 313, 313, 346, 346, 373, 373, 554, 554, 563, 563, 565, 565, 612, 612, 760, 760, 940, 940]}, "(0, 0, ζ)": {"ζ = 0": [-41, -41, -12, -12, 0, 0, 0, 37, 37, 39, 42, 75, 98, 98, 105, 105, 112, 112, 118, 120, 120, 149, 175, 175, 189, 189, 214, 218, 218, 237, 241, 247, 253, 253, 265, 272, 317, 322, 346, 346, 364, 364, 542, 542, 550, 550, 551, 551, 599, 629, 778, 827, 943, 965], "ζ = 1/4*": [-31, -31, -21, -21, 30, 30, 39, 40, 42, 50, 50, 78, 90, 90, 103, 103, 111, 111, 118, 120, 120, 151, 176, 176, 188, 188, 216, 223, 223, 238, 241, 241, 247, 247, 265, 272, 317, 322, 347, 347, 363, 363, 542, 542, 550, 550, 551, 551, 601, 624, 785, 825, 943, 965], "ζ = 1/2": [-30, -30, -16, -16, 40, 42, 52, 52, 60, 62, 62, 77, 79, 79, 98, 98, 111, 111, 118, 120, 120, 154, 179, 179, 186, 186, 221, 232, 232, 232, 236, 236, 238, 241, 266, 271, 316, 321, 349, 349, 362, 362, 542, 542, 549, 549, 551, 551, 603, 619, 794, 821, 944, 965]}}, "density_of_states": {"bin_width_cm-1": 50, "percent_of_modes": [9, 19, 12, 7, 13, 6, 5, 6, 0, 0, 3, 8, 4, 0, 0, 4, 0, 0, 3, 0], "percent_imaginary": 1.8}, "mean_frequency_cm-1": null, "zero_point_energy_meV_per_atom": null, "vibrational_entropy_J_per_K_mol_atoms": null, "isochoric_heat_capacity_J_per_K_mol_atoms": null}, "measured": ["Measured on KNaWO2F4 (alloy, P4/nmm): highest zone-centre phonon 991 cm⁻¹ (ATR infrared spectroscopy)."], "structure": {"origin_choice": 2, "cell": {"a": 5.966, "c": 8.293}, "sites": [["K", "2a", 0.75, 0.25, 0], ["Na", "2c", 0.25, 0.25, 0.2729], ["W", "2c", 0.25, 0.25, 0.7564], ["O", "2c", 0.25, 0.25, 0.5437], ["O", "2c", 0.25, 0.25, 0.9791], ["F", "8j", 0.0216, 0.0216, 0.765]], "relaxed_in": "r²SCAN", "starting_structure": "a calculated one from the Materials Project"}, "ground_state": {"method": "r²SCAN", "program": "our DFT code", "energy_above_hull_meV_per_atom": 148, "magnetic_order": "none"}, "notes_on_the_results": {"notes": ["There are imaginary modes at 3 of the 6 wavevectors that were calculated. The lowest calculated mode is 41i cm⁻¹ at Γ. It has 65% of its kinetic energy on O and 33% on F, and moves the atoms mostly perpendicular to c. O moves furthest. So the crystal would distort at 0 K, unless zero-point motion prevents it. Heat can make such a structure stable, which harmonic phonons can't show.", "The sums over the modes don't count as values, since they need every mode to be real. With every imaginary mode, which is 1.8% of all, taken as a real one of the same size, the sums over the zone give a mean frequency of 276 cm⁻¹, a zero-point energy of 51.4 meV per atom, and at 298 K an entropy of 31.0 and a heat capacity of 20.7 J/(K·mol of atoms). The lowest gap in the spectrum runs from 154 to 171 cm⁻¹."]}, "run_times": {"this_property": ["Our DFT code, r²SCAN single point (18 atoms, 64 k-points): 18 s on 4 vCPUs (Intel Xeon).", "Our DFT code, r²SCAN single point, 47 runs: from 9 s (18 atoms, 64 k-points) to 59 s (36 atoms, 32 k-points) on 16 vCPUs, summing to 15 min.", "Our DFT code, r²SCAN DFPT permittivity and Born charges with their ground state (18 atoms, 64 k-points, further k-points of its own for the field's response): 24 s on 16 vCPUs (Intel Xeon).", "phonopy, phonon spectrum and thermal properties from given force constants (18 atoms): 2 s on 4 vCPUs (AMD EPYC).", "phonopy, phonon density of states from given force constants (18 atoms): 1 s on 4 vCPUs (AMD EPYC).", "phonopy, phonon dispersion from given force constants (18 atoms): 1 s on 4 vCPUs (AMD EPYC).", "Together these used 4.2 vCPU-hours."]}}